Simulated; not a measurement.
{"formula": "PdAuF5", "space_group": "C2/c", "property": "electric field gradients and quadrupole couplings", "method": {"name": "r²SCAN", "program": "dft", "known_error": "These runs use the DFT code's usual PAW data, as the ground state did."}, "notes": ["The gradients are for atoms at rest. Vzz is the tensor's principal value of largest size. A coupling is the size of eQVzz/h, for the isotope's tabulated quadrupole moment Q (Stone, IAEA, INDC(NDS)-0833, 2021). A site's number counts its element's sites in the structure's order.", "Spin–orbit coupling is left out, which can move the gradients at and beside Au. In our tests it moved some heavy elements' by next to nothing, and Bi's in Bi₂Se₃ by over half.", "The gradients are those of the magnetic state, whose order, uneven filling of the orbitals or slight distortion can give a site a gradient or an asymmetry that the structure's symmetry forbids. Where it makes a site's atoms differ, the largest is given. An NQR line leaves out the hyperfine field of that order, which would split it.", "The remaining notes are on the crystal's structure and ground state.", "The ground state's band edges weren't searched for again with spin–orbit coupling, so its gap with that may be too wide. The ground state's two gaps alone don't show whether spin–orbit coupling has inverted the bands.", "With spin–orbit coupling a gap in r²SCAN is usually too narrow, unless the bands are inverted, so it needn't be nearer the real one than the gap without.", "r²SCAN can choose the wrong magnetic order, or give one to a crystal that really has none."], "caution": "Some of these results are doubtful; see the notes after them.", "structure": {"cell": {"a": 6.106, "b": 9.678, "c": 7.62, "beta": 102.6}, "sites": [["Pd", "4a", 0, 0, 0], ["Au", "4e", 0, 0.3608, 0.25], ["F", "4e", 0, 0.925, 0.25], ["F", "8f", 0.0597, 0.1972, 0.4288], ["F", "8f", 0.1737, 0.4792, 0.9238]], "relaxed_in": "r²SCAN", "starting_structure": "a calculated one from the Alexandria database"}, "values": {"sites": {"Pd": {"Vzz_1e21_V_per_m2": null}, "Au": {"Vzz_1e21_V_per_m2": -10.8, "asymmetry": 0.83, "Vzz_axis": "at 83° to its shortest bond (to F)", "isotope": "197Au", "quadrupole_coupling_size_MHz": 143, "highest_NQR_line_MHz": 79.3}, "F1": {"Vzz_1e21_V_per_m2": 19.0, "asymmetry": 0.3}, "F2": {"Vzz_1e21_V_per_m2": 24.7, "asymmetry": 0.09}, "F3": {"Vzz_1e21_V_per_m2": 17.8, "asymmetry": 0.69}}}, "ground_state": {"method": "r²SCAN", "program": "dft", "energy_above_hull_meV_per_atom": null, "magnetic_order": "antiferromagnetic"}, "notes_on_the_results": {"notes": ["In 10²¹ V/m², Vzz comes out as +10.1 (asymmetry 0.89) at Pd. That isn't given as a value, since it's what is left of large parts that cancel, on which our codes have disagreed.", "By Löwdin's projections in the DFT code, Au's d orbitals hold 9.26 electrons, and dxy + dx²−y² − (dxz + dyz)/2 − dz² is −0.54, with z along the axis of Vzz. These counts move charge from anions to cations, so they compare only between sites with like neighbours, and to about 0.03 electron. A positive imbalance makes Vzz more positive, but uneven p orbitals, which aren't counted, often outweigh it.", "The gradient at Au is less sure than the known error says. Those of linear gold(I) were 11 to 38% too small, and those of square-planar gold(III) up to 1.9 mm/s off, most of all where the measured one is near zero.", "Where the asymmetry is near 1, Vzz's sign and axis say little.", "The remaining notes are on the crystal's structure and ground state.", "Without a U, the gap in r²SCAN of a compound with moments on an open d shell can be several times too narrow.", "We don't give the energy above the hull, which is in doubt."]}, "run_times": {"this_property": ["r²SCAN single point with electric field gradients (28 atoms, 80 k-points, spin-polarised): 56 s on 16 vCPUs (Intel Xeon).", "r²SCAN single point (28 atoms, 80 k-points, spin-polarised): 90 s on 16 vCPUs (AMD EPYC).", "Together these used 39 vCPU-minutes."]}}